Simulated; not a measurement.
{"formula": "Na2CeGeSe4", "space_group": "P2/m", "property": "spin–orbit splittings at the band edges", "method": {"name": "r²SCAN with spin–orbit coupling", "program": "dft", "known_error": "In our tests on 11 semiconductors with no atom heavier than tellurium, r²SCAN's split-off energies were typically 5% under the measured ones (in Carrier and Wei, arXiv:cond-mat/0403409), while its gaps are usually too narrow, and its spin splittings have had only one test against measurement (Sakano et al., arXiv:1205.3005)."}, "notes": ["The bands, and so the gap, were made self-consistent with spin–orbit coupling, with no atom moved.", "The crystal has an inversion, which with time reversal keeps every level twofold, so no band's spins are split.", "Coordinates of k are in the reciprocal axes of the conventional cell.", "The remaining notes are on the crystal's structure and ground state.", "r²SCAN leaves the 4f electron of trivalent Ce at the Fermi level, which can make an insulator a metal. A partly filled 4f shell has several states in r²SCAN, and a calculation can end in one that is up to 0.1 eV per atom above the lowest."], "caution": "The crystal's structure or ground state is in some doubt; see the notes after the results.", "values": {"r²SCAN_gap_without_the_coupling_eV": 0.43, "r²SCAN_gap_with_the_coupling_eV": 0.31, "valence_top_at": "zone-boundary point k = (0, 0.5, 0)", "conduction_bottom_at": "zone-boundary point k = (0.5, 0.5, −0.5)", "valence_spin_splitting_meV": 0, "valence_spin_splitting_coefficient_α_eV_Å": 0, "conduction_spin_splitting_meV": 0, "conduction_spin_splitting_coefficient_α_eV_Å": 0}, "structure": {"cell": {"a": 7.152, "b": 4.144, "c": 7.137, "beta": 108.96}, "sites": [["Na", "1a", 0, 0, 0], ["Na", "1e", 0.5, 0.5, 0], ["Ce", "1f", 0, 0.5, 0.5], ["Ge", "1g", 0.5, 0, 0.5], ["Se", "2m", 0.2477, 0, 0.7309], ["Se", "2n", 0.257, 0.5, 0.2741]], "relaxed_in": "r²SCAN+rVV10", "starting_structure": "a calculated one from the Alexandria database"}, "ground_state": {"method": "r²SCAN+rVV10", "program": "dft", "energy_above_hull_meV_per_atom": 81, "magnetic_order": "none"}, "notes_on_the_results": {"notes": ["Without the coupling, neither edge is a threefold level that lies clear of the other bands, so no split-off energy is given.", "The remaining notes are on the crystal's structure and ground state.", "In r²SCAN+rVV10, a gap as narrow as this crystal's is often half the real one, or less.", "Its Ce comes out tetravalent, with no moment, which is doubtful in a compound without N, O, F or Cl: in our tests Ce was trivalent in all 30 such compounds that had a gap and a measured structure, though most of their formulas ask for that. So the real crystal, if it exists, may have moments on Ce, and then a narrower gap or none, whatever the method's usual error."]}, "run_times": {"this_property": ["r²SCAN single point, 2 runs (8 atoms): 12 s (54 k-points) and 33 s (210 k-points) on 4 vCPUs (Intel Xeon).", "r²SCAN single point with band energies (8 atoms, 120 k-points, bands at 211 k-points): 15 s on 16 vCPUs (Intel Xeon).", "r²SCAN single point with band energies (8 atoms, 120 k-points, bands at 66 k-points): 41 s on 4 vCPUs (Intel Xeon).", "r²SCAN+SOC single point with band energies (8 atoms, 80 k-points, with a search for the band edges over many further k-points): 18 s on 16 vCPUs (Intel Xeon).", "Together these used 15 vCPU-minutes."]}}